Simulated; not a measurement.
{"formula": "Mn3Pd5", "space_group": "Cmmm", "property": "lattice thermal conductivity", "of": {"temperature_K": 600}, "method": {"name": "the phonons' Boltzmann equation with three-phonon, four-phonon and isotope scattering but none by electrons or spins, and wave-like tunnelling between branches, on forces from r²SCAN", "program": "The DFT code, phono3py 4.13 and FourPhonon 1.3, with our own scripts for the force constants", "known_error": "In our test on six metals, against the lattice's part in published calculations that have the electrons' scattering, three came within 15% and three were about 2 to 4 times too high, and four carbides and nitrides that we checked for their high values were 4 to 9 times too high."}, "notes": ["Its metals are perfectly ordered here, and a real alloy of them may not be. The conductivity is the ordered model's. Scattering by disorder is left out, so the disordered alloy's may be several times lower, above all where it mixes unlike masses.", "The conductivity is a mean over directions, for the perfect lattice as it is at 0 K, whether or not that survives to this temperature.", "The force constants were fitted to the forces in 140 randomly displaced supercells, without the long-range forces of Born charges, which need a gap.", "The forces are those of the ferrimagnetic state that was calculated, at 0 K. Heat that the spins carry is left out, and so is their scattering of phonons. That scattering would lower the lattice's part, above all where the spins are disordered.", "In r²SCAN the crystal has no gap, or one of under 0.1 eV. Heat that electrons carry, which is most of a good metal's, is left out, and so is their scattering of phonons. In our test, InAs, InSb and black phosphorus, whose calculated gaps are under 0.1 eV, came within 13% of their measured conductivities. Cu, TiC and θ-TaN came within 15% of the lattice's part in published calculations that have that scattering, but W was 4 times as high. Al was about 2 to 3.5 times as high as published even without it. TiN, HfN, TaC and NbC, which were checked for their high values, were 4 to 9 times as high as published lattice parts.", "The strongest bonds set the cubic forces' share, which says little of a loosely held atom.", "The carriers' medians are weighted by the heat that each mode carries, and that of the free path needn't be the product of the other two. These medians follow whichever modes still carry the heat, so more scattering can raise them.", "Branches are counted from the lowest at each wavevector.", "The phonons' mesh has 1,274 wavevectors, and a listed mode's share of the heat is that of all its equivalent wavevectors together. The modes nearest Γ also stand for the longer waves that the mesh misses, so their shares, and those of the lowest frequencies, depend on the mesh.", "Tunnelling between branches is in the conductivity, and is left out of the shares of the heat and of the medians. Tunnelling isn't calculated again for any figure in grains, with one isotope or without four-phonon scattering.", "The grains' walls are taken to scatter every phonon.", "The heat capacity and the diffusivity too are the vibrations' alone.", "The supercells' electrons are smeared by 0.2 eV, which weakens any anomaly that comes from the Fermi surface.", "Wavevectors q are in the reciprocal axes of the conventional cell.", "The remaining notes are on the crystal's structure and ground state.", "r²SCAN can give a metal moments that are too large, or that the real one lacks, and can choose the wrong order.", "r²SCAN's large moments on Mn made several metals' volumes over 5% too large in our tests."], "structure": {"cell": {"a": 7.447, "b": 7.966, "c": 4.001}, "sites": [["Mn", "2a", 0, 0, 0], ["Mn", "4j", 0, 0.2669, 0.5], ["Pd", "2b", 0.5, 0, 0], ["Pd", "4e", 0.25, 0.25, 0], ["Pd", "4h", 0.2323, 0, 0.5]], "relaxed_in": "r²SCAN", "starting_structure": "a calculated one from the Materials Project"}, "values": {"conductivity_W_per_m_K": 2.6, "conductivity_by_axis_W_per_m_K": {"a": 2.7, "b": 2.7, "c": 2.5}, "isotopically_pure_conductivity_W_per_m_K": 2.7, "conductivity_in_100_nm_grains_W_per_m_K": 2.3, "lattice_thermal_diffusivity_mm2_per_s": 0.96, "isochoric_heat_capacity_MJ_per_m3_K": 2.76, "heat_carriers": {"median_free_path_nm": 5.9, "median_speed_km_per_s": 2.4, "median_lifetime_ps": 2.3, "percent_of_heat_capacity_that_carries_half_the_heat": 2.6}, "frequency_below_which_heat_is_carried_cm-1": {"50%": 74, "90%": 144}, "percent_of_heat_by_frequency_cm-1": {"0 to 40": 21, "40 to 60": 17, "60 to 80": 17, "80 to 100": 14, "100 to 120": 10, "120 to 140": 9, "140 to 160": 7, "over 160": 5}, "percent_of_heat_by_branch": {"1": 21, "2": 16, "3": 25, "4": 7, "5": 3, "6": 4, "7 to 24": 22}, "modes_that_carry_the_most_heat": [{"branch": 3, "at": "q = (1/7, 0, 0)", "equivalent_wavevectors": 2, "frequency_cm-1": 29, "speed_km_per_s": 4.4, "lifetime_ps": 34, "percent_of_heat": 3.0}, {"branch": 3, "at": "q = (0, 1/7, 0)", "equivalent_wavevectors": 2, "frequency_cm-1": 27, "speed_km_per_s": 4.5, "lifetime_ps": 28, "percent_of_heat": 2.4}, {"branch": 3, "at": "q = (0, 0, 1/13)", "equivalent_wavevectors": 2, "frequency_cm-1": 29, "speed_km_per_s": 4.4, "lifetime_ps": 22, "percent_of_heat": 1.9}, {"branch": 3, "at": "q = (0, 1/7, 1/13)", "equivalent_wavevectors": 4, "frequency_cm-1": 42, "speed_km_per_s": 4.7, "lifetime_ps": 10, "percent_of_heat": 1.7}, {"branch": 3, "at": "q = (1/7, 1/7, 1/13)", "equivalent_wavevectors": 8, "frequency_cm-1": 56, "speed_km_per_s": 4.9, "lifetime_ps": 4.8, "percent_of_heat": 1.6}, {"branch": 3, "at": "q = (1/7, 0, 1/13)", "equivalent_wavevectors": 4, "frequency_cm-1": 45, "speed_km_per_s": 4.8, "lifetime_ps": 7.7, "percent_of_heat": 1.4}, {"branch": 3, "at": "q = (1/7, 1/7, 0)", "equivalent_wavevectors": 4, "frequency_cm-1": 45, "speed_km_per_s": 4.9, "lifetime_ps": 7.1, "percent_of_heat": 1.3}, {"branch": 1, "at": "q = (1/7, 1/7, 1/13)", "equivalent_wavevectors": 8, "frequency_cm-1": 23, "speed_km_per_s": 2.4, "lifetime_ps": 10, "percent_of_heat": 0.8}], "heat_capacity_weighted_anharmonic_linewidth_percent_of_frequency": 3.4, "cubic_forces_at_classical_thermal_displacements_percent_of_harmonic": 25, "four_phonon_percent_of_heat_carrying_phonons_scattering": 14, "tunnelling_percent_of_conductivity": 12}, "ground_state": {"method": "r²SCAN", "program": "dft", "energy_above_hull_meV_per_atom": 2, "magnetic_order": "ferrimagnetic"}, "notes_on_the_results": {"notes": ["The conductivity would be 18% higher without four-phonon scattering, and 1% lower in the relaxation-time approximation.", "Our own correction for the longest sound waves, which phono3py's mesh samples poorly, gives 7% of the conductivity.", "A separate calculation of its harmonic spectrum, by frozen waves, found no imaginary mode at its own wavevectors."]}, "run_times": {"this_property": ["Drawing of randomly displaced supercells: 2 s on 4 vCPUs (AMD EPYC).", "r²SCAN single point, 144 runs (spin-polarised): from 27 s (24 atoms, 48 k-points) to 2.8 min (40 atoms, 80 k-points) on 16 vCPUs (AMD EPYC), summing to 2.3 h.", "phono3py and FourPhonon, phonon Boltzmann transport with three-phonon scattering and randomly sampled four-phonon processes, after a fit of force constants to given forces (8 atoms, 1,274 three-phonon q-points): 4.9 min on 16 vCPUs (AMD EPYC).", "Together these used 38 vCPU-hours."]}}